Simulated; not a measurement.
{"formula": "ZnSnSb2", "space_group": "I-42d", "property": "the electronic permittivity and Born charges in a chosen functional, on the same structure", "method": {"name": "the electrons' response, starting from the crystal as relaxed in r²SCAN+rVV10", "program": "our DFT code", "settings": {"functional": "pbesol"}, "in_general": "Perturbation theory in the chosen functional, with no U, gives the electrons' response to a uniform field, with local fields and exchange and correlation. The structure and magnetic order stay the ground state's, so a difference between functionals is the electrons' alone. Against about 20 crystals' measurements, the mean permittivity in PBEsol was typically 10% high, in r²SCAN 4% high and in HSE06 2% off, more at narrow gaps. Our DFT code, or in a repeat VASP, gives the permittivity and the Born charges, and our own scripts impose the crystal's symmetry and the charges' sum rule, and take square roots for the indices."}, "structure": {"cell": {"a": 6.28, "c": 12.601}, "sites": [["Zn", "4a", 0, 0, 0], ["Sn", "4b", 0, 0, 0.5], ["Sb", "8d", 0.2233, 0.25, 0.125]], "relaxed_in": "r²SCAN+rVV10", "starting_structure": "a calculated one from the Materials Project"}, "values": {"electronic_permittivity_in_PBEsol": null, "refractive_index_in_PBEsol": null, "birefringence_in_PBEsol": null}, "notes_on_the_results": {"notes": ["Electronic permittivity: no result. In PBEsol the crystal has no gap, or almost none, and so no permittivity."]}, "run_times": {"this_calculation": ["Our DFT code, PBEsol single point (8 atoms, 147 k-points): 6 s on 4 vCPUs (AMD EPYC)."]}}